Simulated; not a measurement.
{"series": "On fluorinated α-Al₂O₃(0001), with 15.3 F per nm², ZnL₂ hands one L to one Al atom, and leaves with one of the surface's halogen atoms", "what_changes": "the ligand L", "about": "These values are gathered from the members' own records, and the series may have further members that aren't given here. A pair of members is compared in the methods that have both. The methods disagree on it if two put it in opposite orders, each by more than any stated margin, and it's otherwise too close to tell if one is within that margin. Signs are counted likewise. A percentage is null where the mean size is within the margin. Agreement between methods doesn't show that they're right.", "quantities": [{"quantity": "the adsorption energy, in eV", "methods_and_checks": ["A model of a step in thermal atomic layer etching. Materials and reagents are varied systematically, so this pair needn't be a known or workable etch. A star marks what is bound to the surface. Each gas is the one written molecule, though some would condense or form dimers, as those of Al and Ga do strongly. Plane-wave PAW DFT on slabs in the DFT code, with no zero-point terms. A learned potential proposed the structures, r²SCAN+rVV10 converged them, and any other method is a single point on those. This sort missed our check against the temperatures at which chlorosilanes begin to exchange Cl for F on fluoride powders, which tests only an order. Over 14 cases, the path's highest point over the free reagent in r²SCAN+rVV10 put 16 of 22 like pairs (73%) in the measured order, where the mark was 75% and chance gives 50%. No other reagent or sort of surface was tested. Si(CH₃)₄, which doesn't react, lay above SiCl₄ on 5 of the 5 fluorides that have both values, where the mark was 5 of 6. No single step's measured barrier was found. RPBE has no dispersion term, so can put a state that dispersion binds, as it does a large adsorbed molecule, far too high. The methods' agreement is therefore also counted without it. A search with twice the effort and another seed led DFT to a highest saddle or a product over 0.1 eV lower in 8 of 28 repeated cases (by up to 1.19 eV), and to another sort of outcome in 3. On bare oxides alone, it found a lower one in 4 of 7. "], "members": [{"member": "CH₃", "note": "F* + Zn(CH₃)₂ → CH₃* + ZnF(CH₃). Its own record lists a doubt.", "r²SCAN+rVV10": -0.3, "HSE06-D3(BJ)": -0.37, "rev-vdW-DF2": -0.24, "RPBE": 0.17, "ωB97M-V": -0.3}, {"member": "C₂H₅", "note": "F* + Zn(C₂H₅)₂ → C₂H₅* + ZnF(C₂H₅). Its own record lists a doubt.", "r²SCAN+rVV10": -0.41, "HSE06-D3(BJ)": -0.51, "rev-vdW-DF2": -0.34, "RPBE": 0.26, "ωB97M-V": -0.43}], "agreement": {"margin": 0.03, "all methods but RPBE": {"on_each_member's_sign": {"agree": 2, "disagree": 0}, "on_each_pair's_order": {"agree": 1, "disagree": 0}}, "all methods": {"on_each_member's_sign": {"agree": 0, "disagree": 2}, "on_each_pair's_order": {"agree": 0, "disagree": 1}}, "HSE06-D3(BJ) against r²SCAN+rVV10": {"on_each_member's_sign": {"agree": 2, "disagree": 0}, "on_each_pair's_order": {"agree": 1, "disagree": 0}, "mean_difference": -0.085, "mean_absolute_difference_as_percent_of_the_mean_size": 23.9, "mean_absolute_difference_in_changes_between_members_as_percent_of_their_mean_size": 27.3}, "rev-vdW-DF2 against r²SCAN+rVV10": {"on_each_member's_sign": {"agree": 2, "disagree": 0}, "on_each_pair's_order": {"agree": 1, "disagree": 0}, "mean_difference": 0.065, "mean_absolute_difference_as_percent_of_the_mean_size": 18.3, "mean_absolute_difference_in_changes_between_members_as_percent_of_their_mean_size": 9.1}, "ωB97M-V against r²SCAN+rVV10": {"on_each_member's_sign": {"agree": 2, "disagree": 0}, "on_each_pair's_order": {"agree": 1, "disagree": 0}, "mean_difference": -0.01, "mean_absolute_difference_as_percent_of_the_mean_size": 2.8, "mean_absolute_difference_in_changes_between_members_as_percent_of_their_mean_size": 18.2}, "RPBE against r²SCAN+rVV10": {"on_each_member's_sign": {"agree": 0, "disagree": 2}, "on_each_pair's_order": {"agree": 0, "disagree": 1}, "mean_difference": 0.57, "mean_absolute_difference_as_percent_of_the_mean_size": 160.6, "mean_absolute_difference_in_changes_between_members_as_percent_of_their_mean_size": 181.8}}}, {"quantity": "the reaction energy, in eV", "methods_and_checks": ["A model of a step in thermal atomic layer etching. Materials and reagents are varied systematically, so this pair needn't be a known or workable etch. A star marks what is bound to the surface. Each gas is the one written molecule, though some would condense or form dimers, as those of Al and Ga do strongly. Plane-wave PAW DFT on slabs in the DFT code, with no zero-point terms. A learned potential proposed the structures, r²SCAN+rVV10 converged them, and any other method is a single point on those. This sort missed our check against the temperatures at which chlorosilanes begin to exchange Cl for F on fluoride powders, which tests only an order. Over 14 cases, the path's highest point over the free reagent in r²SCAN+rVV10 put 16 of 22 like pairs (73%) in the measured order, where the mark was 75% and chance gives 50%. No other reagent or sort of surface was tested. Si(CH₃)₄, which doesn't react, lay above SiCl₄ on 5 of the 5 fluorides that have both values, where the mark was 5 of 6. No single step's measured barrier was found. RPBE has no dispersion term, so can put a state that dispersion binds, as it does a large adsorbed molecule, far too high. The methods' agreement is therefore also counted without it. A search with twice the effort and another seed led DFT to a highest saddle or a product over 0.1 eV lower in 8 of 28 repeated cases (by up to 1.19 eV), and to another sort of outcome in 3. On bare oxides alone, it found a lower one in 4 of 7. "], "members": [{"member": "CH₃", "note": "F* + Zn(CH₃)₂ → CH₃* + ZnF(CH₃). The surface after is in the lowest form that was found with the ligand on that atom, and not the path's own. Its own record lists a doubt.", "r²SCAN+rVV10": 1.84, "rev-vdW-DF2": 1.73, "RPBE": 1.91, "HSE06-D3(BJ)": 1.72, "ωB97M-V": 1.8}, {"member": "C₂H₅", "note": "F* + Zn(C₂H₅)₂ → C₂H₅* + ZnF(C₂H₅). Its own record lists a doubt.", "r²SCAN+rVV10": 1.97, "HSE06-D3(BJ)": 1.83, "rev-vdW-DF2": 1.86, "RPBE": 2.2, "ωB97M-V": 1.9}], "agreement": {"margin": 0.03, "all methods but RPBE": {"on_each_member's_sign": {"agree": 2, "disagree": 0}, "on_each_pair's_order": {"agree": 1, "disagree": 0}}, "all methods": {"on_each_member's_sign": {"agree": 2, "disagree": 0}, "on_each_pair's_order": {"agree": 1, "disagree": 0}}, "rev-vdW-DF2 against r²SCAN+rVV10": {"on_each_member's_sign": {"agree": 2, "disagree": 0}, "on_each_pair's_order": {"agree": 1, "disagree": 0}, "mean_difference": -0.11, "mean_absolute_difference_as_percent_of_the_mean_size": 5.8, "mean_absolute_difference_in_changes_between_members_as_percent_of_their_mean_size": 0.0}, "HSE06-D3(BJ) against r²SCAN+rVV10": {"on_each_member's_sign": {"agree": 2, "disagree": 0}, "on_each_pair's_order": {"agree": 1, "disagree": 0}, "mean_difference": -0.13, "mean_absolute_difference_as_percent_of_the_mean_size": 6.8, "mean_absolute_difference_in_changes_between_members_as_percent_of_their_mean_size": 15.4}, "ωB97M-V against r²SCAN+rVV10": {"on_each_member's_sign": {"agree": 2, "disagree": 0}, "on_each_pair's_order": {"agree": 1, "disagree": 0}, "mean_difference": -0.055, "mean_absolute_difference_as_percent_of_the_mean_size": 2.9, "mean_absolute_difference_in_changes_between_members_as_percent_of_their_mean_size": 23.1}, "RPBE against r²SCAN+rVV10": {"on_each_member's_sign": {"agree": 2, "disagree": 0}, "on_each_pair's_order": {"agree": 1, "disagree": 0}, "mean_difference": 0.15, "mean_absolute_difference_as_percent_of_the_mean_size": 7.9, "mean_absolute_difference_in_changes_between_members_as_percent_of_their_mean_size": 123.1}}}]}